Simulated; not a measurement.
{"formula": "CaPtGa", "space_group": "P6_3/mmc", "property": "optical response and colour of a metal", "method": {"name": "r²SCAN", "program": "dft", "known_error": "In our tests on 21 metals, its reflectance near 633 nm missed the measured one by 4 percentage points in the median, but by 19 to 28 in copper, TiN and AuAl₂, and in an earlier test by 38 in VN."}, "notes": ["The spectrum is that of independent particles, without local fields or spin–orbit coupling. The free electrons' damping isn't calculated, but taken as 0.1 eV. The transitions between bands are smeared by 0.1 eV, and their lifetimes, which would smooth peaks and dips, are left out.", "A reflectance is a flat surface's at normal incidence, and the colour is that of its mirror reflection in daylight. They and ε are means over polarisations. The film is free-standing and has that mean ε, and the sunlight is AM1.5G. The sphere is far smaller than the wavelength, and a value for a range is a mean over photon energy. The dip is the lowest clear local minimum from 390 to 750 nm, and its place is only rough.", "The lowest plasmon is taken as the first energy at which ε₁ rises through zero with an ε₂ under 2, or under 5 if that zero is sharp. The strongest peak of energy loss can lie far higher. Over 8 eV ε₁ often grazes zero, so the plasmon can be many eV wide, and another zero could have counted. Its energy hasn't been tested against measurement."], "structure": {"cell": {"a": 4.328, "c": 7.784}, "sites": [["Ca", "2a", 0, 0, 0], ["Pt", "2c", "1/3", "2/3", 0.25], ["Ga", "2d", "1/3", "2/3", 0.75]], "relaxed_in": "r²SCAN", "starting_structure": "a calculated one from the Open Quantum Materials Database"}, "values": {"unscreened_plasma_energy_of_free_electrons_eV": 6.34, "least_unscreened_plasma_energy_over_polarisations_eV": 5.16, "polarisation_of_plasmon_and_onset": "across c", "lowest_plasmon_eV": 11.49, "interband_onset_eV": null, "reflectance_percent": {"450 nm": 54, "550 nm": 55, "633 nm": 54, "650 nm": 56}, "permittivity_at_633_nm": {"ε1": -10, "ε2": 13}, "dip_in_reflectance": {"wavelength_nm": 600, "reflectance_percent": 53}, "interband_ε2": {"0.5 eV": 26, "0.75 eV": 8.5, "1 eV": 5.5, "1.25 eV": 5.3, "1.5 eV": 13, "2 eV": 12, "3 eV": 6.2, "5 eV": 5.5}, "plasmonic_quality_−ε1/ε2_at_633_nm": 0.78, "colour_CIELAB": {"L*": 79, "a*": -3, "b*": 2, "C*": 4}, "sunlight_absorbed_by_an_opaque_piece_percent": 33, "daylight_through_a_10_nm_film_percent": 43, "width_of_hyperbolic_range_eV": 0.6, "absorption_of_a_small_sphere_in_water_um2_per_um3": {"400 to 700 nm": 27, "700 to 1350 nm": 12}, "mean_interband_ε2_from_800_to_2500_nm": 9.2}, "ground_state": {"method": "r²SCAN", "program": "dft", "energy_above_hull_meV_per_atom": 59, "magnetic_order": "none"}, "notes_on_the_results": {"notes": ["The free electrons' plasma energy is 6.34 eV (6.9 across c and 5.2 along c). The plasmon is given for light polarised across c, where the crystal conducts best. That polarisation's ε₁ first rises through zero at 4.29 eV, but with an ε₂ of 4.4 that is too damped to count as a plasmon. With such a loss a zero counts only if its width is under a fifth of its energy, and this one's width is 1.83 eV. The lowest zero that is sharp, or has little loss, is the plasmon at 11.49 eV. By axis, the lowest plasmons are: none under 8 eV (a zero at 4.29 eV is too damped) across c and 1.96 eV along c.", "Up to 8 eV, the mean ε₂ of the transitions between bands has local peaks of 15 at 1.7 eV and 7.5 at 3.4 eV. For light polarised across c, the ε₂ of the transitions between bands is already over 1 at 0.3 eV, the lowest energy that is looked at, so no onset is given. A clear window, in which it stays under 1 just above the plasmon, is looked for only where the plasmon lies under 5 eV.", "At 633 nm, by axis, ε is −15 + 19i across c and −0.02 + 2.0i along c. Depending on the polarisation, it reflects 71% across c and 20% along c, a contrast of 51 points.", "Between 0.5 and 5 eV, a small sphere of it in water absorbs with its most prominent peak at 1.68 eV, where its cross-section for each volume is 32 μm² per μm³ and ε is −3.4 + 2.2i for the polarisation that absorbs most. By 5 eV that cross-section has risen further, to 78. The sphere's plasmon needs ε₁ near −3.5 and a small ε₂.", "From 2.18 eV to 2.78 eV the crystal is hyperbolic: ε₁ is negative for one polarisation and positive for another, and in both larger in size than ε₂. The loss matters least at 2.56 eV, where ε is −8.6 + 4.5i across c and 6.8 + 2.8i along c. Its lower end is set by the positive ε₁, and just beyond it ε is 2.1 + 2.1i along c. Its upper end is set by the positive ε₁, and just beyond it ε is 7.5 + 7.5i along c.", "The remaining notes are on the crystal's structure and ground state.", "The crystal lies 59 meV per atom above another structure of this formula, a measured one (COD 1527281) in space group Pnma."]}, "run_times": {"this_property": ["r²SCAN single point with independent-particle optics (6 atoms, 600 k-points, 100 bands, k·p interpolation between the k-points): 83 s on 4 vCPUs (Intel Xeon)."]}}